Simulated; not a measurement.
{"formula": "Au2HfAl", "space_group": "Fm-3m", "property": "an error bar on a formation energy", "method": {"name": "BEEF-vdW's ensemble, starting from the crystal as relaxed in r²SCAN", "program": "VASP 6.6.1", "settings": {"compare": "elements"}, "run_in": "BEEF-vdW", "as_run": ["Energies in BEEF-vdW, by VASP. Each spread is one standard deviation over its ensemble of functionals, with the structures and densities held.", "The crystal was relaxed again in BEEF-vdW, and its volume grew by 3.3%."], "by_quantity": ["formation energy: BEEF-vdW, with its ensemble's spread"], "in_general": "The crystal, its elements and competing phases are relaxed in BEEF-vdW, which has an ensemble of variants (Wellendorff et al., 2012). All variants are GGAs with the same dispersion, so their spread misses shared errors. Of our 124 nonmagnetic compounds, 65% had a measured enthalpy within one spread. BEEF-vdW's formation enthalpies averaged 0.18 eV per atom too shallow for insulators, 0.12 for carbides, nitrides and borides, and about right for intermetallics. VASP gives the energies, their parts, forces and stresses, and ASE makes the ensemble's members from the parts. Our own scripts step the structures to their minima, take differences between phases, and work out the members' spread and shares."}, "notes": ["Energies in BEEF-vdW, by VASP. Each spread is one standard deviation over its ensemble of functionals, with the structures and densities held.", "It wasn't set against any competing phase."], "structure": {"cell": {"a": 6.573}, "sites": [["Au", "8c", 0.25, 0.25, 0.25], ["Hf", "4a", 0, 0, 0], ["Al", "4b", 0.5, 0.5, 0.5]], "relaxed_in": "r²SCAN", "starting_structure": "a calculated one from the Materials Project"}, "values": {"formation_energy_in_BEEF-vdW_in_eV_per_atom": -0.428, "spread_of_the_formation_energy_over_BEEF-vdW's_ensemble_in_eV_per_atom": 0.159}, "notes_on_the_results": {"notes": ["The crystal was relaxed again in BEEF-vdW, and its volume grew by 3.3%.", "Formation energy: −0.428 eV per atom, with a spread of 0.159, from fcc Au (space group Fm-3m), hcp Hf (space group P6_3/mmc) and fcc Al (space group Fm-3m)."], "on_the_method": {"uncertainty_of_the_calculation": {"formation energy": "0.16 eV per atom"}}}, "run_times": {"this_calculation": ["VASP, BEEF-vdW single point (4 atoms, 4×4×4 k-mesh, light settings): 20 s on 16 vCPUs (Intel Xeon).", "The learned potential PET-OMat, finite-difference Hessian to precondition DFT's relaxation, 2 runs (4 atoms): 14 to 15 s each on 4 vCPUs (AMD EPYC).", "VASP, BEEF-vdW relaxation, 2 runs (4 atoms, 3 steps): 59 s (7×7×7 k-mesh) and 2.4 min (12×12×12 k-mesh) on 16 vCPUs.", "VASP, BEEF-vdW single point with its error ensemble, 4 runs: from 13 s (1 atom, 18×18×18 k-mesh) to 77 s (2 atoms, 3,179 k-points) on 16 vCPUs (AMD EPYC), summing to 2.7 min.", "Together these used 1.7 vCPU-hours."]}}